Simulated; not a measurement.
{"formula": "BiVO4", "space_group": "C2/c", "property": "elastic stiffness", "method": {"name": "r²SCAN, from the stresses under strains of about 1% with the atoms relaxed, at 0 K", "program": "dft", "known_error": "In our tests of r²SCAN on semiconductors and insulators without moments, the bulk modulus was typically 6% from the measured one (167 crystals), and the shear modulus 4%, mostly too high (57)."}, "notes": ["The constants are the independent ones, in Voigt's notation, with x along a and y in the plane of a and b.", "The values leave out spin–orbit coupling.", "The remaining notes are on the crystal's structure and ground state.", "A crystal with this formula and space group has been made, but this one began from another, predicted structure, and needn't have the same arrangement of atoms.", "With spin–orbit coupling a gap in r²SCAN is usually too narrow, so it needn't be nearer the real one than the gap without."], "values": {"bulk_modulus_GPa": null, "shear_modulus_GPa": null, "young_modulus_GPa": null, "poisson_ratio": null, "elastically_stable": false, "elastic_constants_GPa": {"C11": 90.0, "C12": 64.7, "C13": 36.1, "C22": 123, "C23": 41.4, "C33": 82.1, "C44": 0.0, "C55": 25.8, "C66": -13.2, "C15": 35.4, "C25": 11.4, "C35": 8.4, "C46": -4.1}, "density_g_per_cm3": 5.91}, "measured": ["Measured: density 6.95 g/cm³ (clinobisvanite).", "Measured: density 6.95 g/cm³ (clinobisvanite, from X-ray cell)."], "structure": {"cell": {"a": 5.708, "b": 11.571, "c": 5.821, "beta": 108.6}, "sites": [["Bi", "4e", 0, 0.1027, 0.25], ["V", "4e", 0, 0.3871, 0.25], ["O", "8f", 0.0102, 0.3018, 0.4808], ["O", "8f", 0.2235, 0.0297, 0.6402]], "relaxed_in": "r²SCAN", "starting_structure": "a calculated one from the Materials Project"}, "ground_state": {"method": "r²SCAN", "program": "dft", "energy_above_hull_meV_per_atom": 76, "magnetic_order": "none"}, "notes_on_the_results": {"notes": ["The crystal is mechanically unstable, and has no moduli: a strain in the proportions ε₄ = 0.3, ε₆ = 1 lowers its energy.", "The remaining notes are on the crystal's structure and ground state.", "The crystal lies 76 meV per atom above another structure of this formula, one from the Materials Project in space group I4_1/a.", "Without spin–orbit coupling, a wide gap in r²SCAN of an oxide of Bi is typically within about 10% of the measured edge of absorption."]}, "run_times": {"this_property": ["r²SCAN relaxation in a fixed cell for the elastic constants, 9 runs (12 atoms, 5×5×5 k-mesh): from 9 s (2 steps) to 1.7 min (7 steps) on 16 vCPUs (Intel Xeon), summing to 4.6 min."]}}